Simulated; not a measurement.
{"formula": "Ba3Bi2", "space_group": "P-3m1", "property": "refractive index and optical absorption", "method": {"name": "r²SCAN with spin–orbit coupling, by independent particles, with the shift that would give HSE06's gap without the coupling, and without excitons, local fields or phonons", "program": "dft", "known_error": "In our tests it missed 15 measured gaps of compounds of Tl, Pb or Bi by 0.4 eV on average, mostly too low, and eight refractive indices were 4% too high."}, "notes": ["Each transition is smeared by 0.1 eV, which limits how well an onset is placed.", "The remaining notes are on the crystal's structure and ground state.", "The ground state's two gaps alone don't show whether spin–orbit coupling has inverted the bands.", "Without spin–orbit coupling, the gap in r²SCAN+rVV10 of a compound of Pb, Bi or Po can be far wider than the real one, as it is in PbTe and Bi₂Te₃.", "With spin–orbit coupling a gap in r²SCAN+rVV10 is usually too narrow, unless the bands are inverted, so it needn't be nearer the real one than the gap without."], "structure": {"cell": {"a": 5.972, "c": 7.439}, "sites": [["Ba", "1a", 0, 0, 0], ["Ba", "2d", "1/3", "2/3", 0.304], ["Bi", "2d", "1/3", "2/3", 0.7882]], "relaxed_in": "r²SCAN+rVV10", "starting_structure": "a calculated one from the Open Quantum Materials Database"}, "values": {"refractive_index_at_long_wavelengths": 3.35, "electronic_permittivity": 11.2, "refractive_index_at_589_nm": 3.39, "refractive_index_at_589_nm_by_polarisation": {"across c": 3.43, "along c": 3.34}, "birefringence_at_long_wavelengths": 0.08, "birefringence_at_589_nm": 0.084, "abbe_number": null, "onset_of_direct_absorption_at_1_per_μm_eV": 0.66, "onset_above_band_gap_eV": 0.24, "onset_of_direct_absorption_at_10_per_μm_eV": 1.27, "direct_absorption_at_589_nm_per_μm": 28, "efficiency_of_an_ideal_solar_cell_0.5_μm_thick_by_direct_absorption_percent": 9.6}, "ground_state": {"method": "r²SCAN+rVV10", "program": "dft", "energy_above_hull_meV_per_atom": 21, "magnetic_order": "none"}, "notes_on_the_results": {"notes": ["Every transition is moved up by 0.02 eV, which without the coupling would make the least direct gap 0.81 eV, as in HSE06. The coupling narrows r²SCAN's least direct gap by 0.24 eV, to 0.56 eV, which the shift makes 0.57 eV. It narrows r²SCAN's band gap by 0.17 eV, and the same change turns the 0.59 eV in HSE06 into 0.42 eV.", "Some polarisation reaches 1 per μm at 0.59 eV, and at 0.73 eV all of them do, a spread of 0.14 eV. By axis, it is first reached at 0.73 eV across c and 0.59 eV along c.", "Up to 8 eV, the mean ε₂, smoothed by 0.1 eV, has peaks of 9.9 at 2.2 eV and 10 at 4.0 eV.", "Light of 589 nm lies above the direct gap, so the index there is the real part of a complex one, which we haven't tested and which can change fast with the wavelength. The mean index doesn't rise from 656 nm to 486, where it is 3.57 and 3.10, so it has no Abbe number.", "Sunlight (AM1.5G) offers 66.8 mA/cm² above the band gap of 0.42 eV, of which a film 500 nm thick on a mirror, with no reflection at its front, absorbs 61.0 by direct transitions. With only the radiative loss of a perfect absorber with that gap, a film's efficiency would be 9.6%.", "Without the coupling, by the same functional and shift, absorption would reach 1 per μm at 0.89 eV, which is 0.30 eV above its band gap of 0.59 eV; the spread between polarisations would be 0.15 eV; at 589 nm the absorption would be 22 per μm and the index 3.66; a film's efficiency would be 14.9%.", "The remaining notes are on the crystal's structure and ground state.", "The crystal lies 21 meV per atom above another structure of this formula, one built by analogy with a form of Ba₃P₂, in space group I-42d."]}, "run_times": {"this_property": ["r²SCAN single point, 2 runs (5 atoms): 5 s (48 k-points) and 9 s (240 k-points) on 4 vCPUs (AMD EPYC).", "r²SCAN single point with band energies, 2 runs (5 atoms, 135 k-points): 6 s (bands at 6 k-points) and 15 s (bands at 75 k-points) on 4 vCPUs (AMD EPYC).", "HSE06 single point with band energies (5 atoms, 100 k-points, bands at 1 k-point): 15 s on 16 vCPUs (AMD EPYC).", "r²SCAN+SOC single point with band energies (5 atoms, 100 k-points, with a search for the band edges over many further k-points): 10 s on 16 vCPUs (AMD EPYC).", "r²SCAN+SOC ground state and band symmetries (5 atoms, 144 k-points): 25 s on 16 vCPUs (AMD EPYC).", "r²SCAN+SOC single point with independent-particle optics (5 atoms, 288 k-points, 7,776-point k-mesh for the optics, 168 bands): 6.9 min on 16 vCPUs (AMD EPYC).", "r²SCAN single point with independent-particle optics (5 atoms, 288 k-points, 7,776-point k-mesh for the optics, 84 bands): 52 s on 16 vCPUs (AMD EPYC).", "r²SCAN single point with independent-particle optics (5 atoms, 144 k-points, 84 bands, k·p interpolation between the k-points): 35 s on 4 vCPUs (AMD EPYC).", "Together these used 2.4 vCPU-hours."]}}